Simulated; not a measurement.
{"series": "Ions by the loss of SMe2 from M(CO)5(SMe2), in the gas", "what_changes": "the central atom, M", "about": "These values are gathered from the members' own records, and the series may have further members that aren't given here. A pair of members is compared in the methods that have both. The methods disagree on it if two put it in opposite orders, each by more than any stated margin, and it's otherwise too close to tell if one is within that margin. Signs are counted likewise. A percentage is null where the mean size is within the margin. Agreement between methods doesn't show that they're right.", "quantities": [{"quantity": "the threshold at 0 K of dissociative ionisation, in eV", "methods_and_checks": ["A threshold is the least energy that an electron has to bring for the parts at rest, with no barrier or resonance calculated, and a negative one means that the step gives out energy. Single points in PySCF, in a triple-zeta basis with diffuse functions (quadruple zeta for CCSD(T)), on ωB97X-D3(BJ) structures, with a shared spin–orbit shift and, unless the value is vertical, zero-point energy. A member may never have been made. Each ion has the lowest form that any start reached. Other isomers weren't searched for, and may lie lower. The check that follows covers only the members that are marked as within it. On 16 measured thresholds of dissociative ionisation (of halomethanes, three hydrides and three carbonyls), ωB97M-V is off by a mean of 0.25 eV (2.1%), which passes the limit of 3% that was set beforehand, as do its trends."], "members": [{"member": "e⁻ + Cr(CO)5(SMe2) → Cr(CO)5⁺ + Me2S + 2 e⁻", "note": "The methods disagree on the spin of Cr(CO)5⁺: the quartet is lower in ωB97M-V, by up to 0.03 eV. The relaxed Cr(CO)5⁺ is taken as the doublet in every method. ωB97M-V lies 0.67 eV outside the other functionals' range for this value, so the main value is unsure. In smaller compounds of transition metals where it did so, CCSD(T) usually lay towards the others. Its own record has more doubts.", "ωB97M-V": 8.77, "PBE0-D3(BJ)": 9.45, "r²SCAN-D4": 9.86, "B2GP-PLYP-D3(BJ)": 10.63}, {"member": "e⁻ + Mo(CO)5(SMe2) → Mo(CO)5⁺ + Me2S + 2 e⁻", "note": "ωB97M-V lies 0.54 eV outside the other functionals' range for this value, so the main value is unsure. In smaller compounds of transition metals where it did so, CCSD(T) usually lay towards the others.", "ωB97M-V": 9.18, "PBE0-D3(BJ)": 9.72, "r²SCAN-D4": 9.87, "B2GP-PLYP-D3(BJ)": 10.0}, {"member": "e⁻ + W(CO)5(SMe2) → W(CO)5⁺ + Me2S + 2 e⁻", "note": "ωB97M-V lies 0.52 eV outside the other functionals' range for this value, so the main value is unsure. In smaller compounds of transition metals where it did so, CCSD(T) usually lay towards the others.", "ωB97M-V": 9.48, "PBE0-D3(BJ)": 10.01, "r²SCAN-D4": 10.15, "B2GP-PLYP-D3(BJ)": 10.23}], "agreement": {"margin": 0.05, "all methods": {"on_each_member's_sign": {"agree": 3, "disagree": 0}, "on_each_pair's_order": {"agree": 1, "disagree": 2}}, "PBE0-D3(BJ) against ωB97M-V": {"on_each_member's_sign": {"agree": 3, "disagree": 0}, "on_each_pair's_order": {"agree": 3, "disagree": 0}, "mean_difference": 0.583, "mean_absolute_difference_as_percent_of_the_mean_size": 6.4, "mean_absolute_difference_in_changes_between_members_as_percent_of_their_mean_size": 21.1}, "r²SCAN-D4 against ωB97M-V": {"on_each_member's_sign": {"agree": 3, "disagree": 0}, "on_each_pair's_order": {"agree": 2, "disagree": 0, "too_close_to_tell": 1}, "mean_difference": 0.817, "mean_absolute_difference_as_percent_of_the_mean_size": 8.9, "mean_absolute_difference_in_changes_between_members_as_percent_of_their_mean_size": 59.2}, "B2GP-PLYP-D3(BJ) against ωB97M-V": {"on_each_member's_sign": {"agree": 3, "disagree": 0}, "on_each_pair's_order": {"agree": 1, "disagree": 2}, "mean_difference": 1.14, "mean_absolute_difference_as_percent_of_the_mean_size": 12.5, "mean_absolute_difference_in_changes_between_members_as_percent_of_their_mean_size": 156.3}}}, {"quantity": "the threshold at 0 K of dissociative attachment, with the electron on what remains, in eV", "methods_and_checks": ["A threshold is the least energy that an electron has to bring for the parts at rest, with no barrier or resonance calculated, and a negative one means that the step gives out energy. Single points in PySCF, in a triple-zeta basis with diffuse functions (quadruple zeta for CCSD(T)), on ωB97X-D3(BJ) structures, with a shared spin–orbit shift and, unless the value is vertical, zero-point energy. A member may never have been made. Each ion has the lowest form that any start reached. Other isomers weren't searched for, and may lie lower. Thresholds of attachment aren't checked against measurements."], "members": [{"member": "e⁻ + Cr(CO)5(SMe2) → Cr(CO)5⁻ + Me2S", "note": "In the reference determinant of B2GP-PLYP-D3(BJ), Cr(CO)5⁻ is a mixture of spins (⟨S²⟩ is 1.06, against 0.75 for a pure doublet), which makes B2GP-PLYP-D3(BJ) less sure.", "ωB97M-V": -0.56, "PBE0-D3(BJ)": -0.75, "r²SCAN-D4": -0.93, "B2GP-PLYP-D3(BJ)": -0.03}, {"member": "e⁻ + Mo(CO)5(SMe2) → Mo(CO)5⁻ + Me2S", "ωB97M-V": -0.44, "PBE0-D3(BJ)": -0.58, "r²SCAN-D4": -0.76, "B2GP-PLYP-D3(BJ)": -0.37}, {"member": "e⁻ + W(CO)5(SMe2) → W(CO)5⁻ + Me2S", "ωB97M-V": -0.49, "PBE0-D3(BJ)": -0.6, "r²SCAN-D4": -0.76, "B2GP-PLYP-D3(BJ)": -0.33}], "agreement": {"margin": 0.05, "all methods": {"on_each_member's_sign": {"agree": 2, "disagree": 0, "too_close_to_tell": 1}, "on_each_pair's_order": {"agree": 0, "disagree": 2, "too_close_to_tell": 1}}, "PBE0-D3(BJ) against ωB97M-V": {"on_each_member's_sign": {"agree": 3, "disagree": 0}, "on_each_pair's_order": {"agree": 2, "disagree": 0, "too_close_to_tell": 1}, "mean_difference": -0.147, "mean_absolute_difference_as_percent_of_the_mean_size": 29.5, "mean_absolute_difference_in_changes_between_members_as_percent_of_their_mean_size": 66.7}, "r²SCAN-D4 against ωB97M-V": {"on_each_member's_sign": {"agree": 3, "disagree": 0}, "on_each_pair's_order": {"agree": 2, "disagree": 0, "too_close_to_tell": 1}, "mean_difference": -0.32, "mean_absolute_difference_as_percent_of_the_mean_size": 64.4, "mean_absolute_difference_in_changes_between_members_as_percent_of_their_mean_size": 83.3}, "B2GP-PLYP-D3(BJ) against ωB97M-V": {"on_each_member's_sign": {"agree": 2, "disagree": 0, "too_close_to_tell": 1}, "on_each_pair's_order": {"agree": 0, "disagree": 2, "too_close_to_tell": 1}, "mean_difference": 0.253, "mean_absolute_difference_as_percent_of_the_mean_size": 51.0, "mean_absolute_difference_in_changes_between_members_as_percent_of_their_mean_size": 383.3}}}]}